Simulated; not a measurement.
{"material": "amorphous Ge₂₉Sb₁₂Se₃₇S₂₂", "nominal_atomic_percent": {"Ge": 29.0, "S": 22.0, "Sb": 12.0, "Se": 37.0}, "how_its_cells_were_made": "A learned potential (a NEP) cooled 6 melts of about 100 atoms (starting temperature 1200 K) at 0.7 K/ps, under 0.3 GPa, and another, PET-MAD, annealed them. VASP, in r²SCAN+rVV10 without spin, then relaxed each glass's atoms and volume at 0 K. The melts were cooled under a load, which was chosen to bring six trial glasses near their measured densities. So fast a quench leaves more disorder than a real glass has, and the composition may really crystallise or unmix.", "cell": "Number 4 of 6. One cell's values scatter about the glass's.", "atoms_in_the_cell": {"Ge": 29, "S": 22, "Sb": 12, "Se": 37}, "structure": {"method": "A learned potential's quench, last relaxed in r²SCAN+rVV10 by our DFT code.", "cubic_cell_side_angstrom": 14.136, "positions_angstrom": {"Ge": [[2.41, 2.39, 8.98], [4.74, 1.97, 11.6], [13.33, 5.22, 0.24], [1.33, 6.4, 0.43], [12.67, 2.96, 7.4], [8.12, 7.33, 5.71], [12.06, 9.59, 12.81], [3.16, 8.65, 9.66], [10.19, 10.94, 5.37], [7.17, 1.47, 8.76], [4.78, 6.6, 3.82], [2.24, 10.53, 6.94], [0.39, 5.4, 5.39], [10.75, 5.93, 12.87], [12.28, 12.88, 3.12], [2.8, 2.02, 5.47], [2.12, 6.91, 6.5], [6.8, 7.77, 7.95], [5.9, 10.0, 1.49], [7.8, 9.06, 3.95], [3.71, 10.23, 12.93], [10.19, 8.61, 10.29], [14.04, 8.01, 11.97], [1.42, 13.13, 4.27], [10.69, 13.33, 13.81], [12.26, 7.94, 5.66], [7.88, 0.65, 12.4], [10.0, 5.54, 8.07], [13.35, 1.75, 4.33]], "S": [[2.19, 9.9, 11.29], [0.23, 0.27, 5.72], [2.44, 0.16, 2.68], [0.67, 11.03, 8.46], [2.54, 0.19, 8.61], [4.06, 10.01, 8.13], [9.41, 4.39, 11.99], [13.31, 5.22, 7.23], [2.47, 3.63, 7.17], [7.99, 10.97, 5.19], [2.36, 5.55, 2.15], [10.06, 8.1, 12.56], [6.22, 3.27, 12.64], [11.71, 10.25, 10.51], [10.91, 10.57, 7.46], [2.62, 11.72, 0.02], [9.48, 1.1, 10.55], [12.87, 5.75, 12.14], [5.17, 1.36, 7.2], [4.15, 3.36, 9.99], [12.98, 0.71, 2.38], [10.66, 3.49, 8.54]], "Sb": [[5.52, 2.85, 0.89], [8.95, 1.58, 2.88], [11.05, 2.55, 11.75], [6.53, 8.51, 11.94], [5.74, 0.01, 0.4], [5.95, 3.78, 6.04], [6.59, 14.07, 5.79], [2.25, 3.38, 0.66], [10.52, 12.66, 10.39], [13.0, 11.91, 6.93], [0.67, 14.0, 10.15], [4.04, 12.42, 1.95]], "Se": [[11.49, 7.07, 9.15], [8.11, 9.46, 9.62], [11.47, 2.73, 5.16], [13.78, 2.92, 0.36], [2.38, 5.12, 12.84], [0.96, 3.37, 4.03], [7.58, 13.66, 2.32], [11.14, 5.78, 1.06], [5.35, 9.21, 3.83], [3.18, 12.3, 5.64], [10.25, 6.13, 5.72], [7.76, 5.64, 8.77], [7.86, 3.54, 1.63], [0.66, 8.57, 0.19], [0.48, 2.46, 10.37], [11.1, 9.35, 3.89], [7.96, 13.38, 7.83], [1.5, 7.14, 8.84], [10.99, 11.8, 1.45], [4.47, 3.31, 4.03], [8.06, 2.13, 5.39], [3.17, 1.0, 12.98], [10.35, 1.5, 0.01], [6.01, 0.15, 10.62], [13.35, 6.67, 3.8], [12.39, 13.2, 12.15], [4.82, 7.18, 10.49], [4.57, 8.34, 0.01], [1.48, 8.94, 5.36], [4.47, 6.62, 6.33], [5.68, 10.94, 11.81], [8.84, 12.31, 12.7], [7.1, 5.67, 4.28], [10.84, 13.23, 5.0], [12.51, 13.85, 8.63], [8.17, 9.07, 1.6], [14.13, 11.41, 3.49]]}}, "density": {"method": "The volume that VASP's r²SCAN+rVV10 gave after the learned potential's quench.", "known_error": "It was about 4% under the measured density in 32 chalcogenide glasses and films.", "g_per_cm3": 4.23}, "thermal_conductivity": {"method": "Calculated by the harmonic theory of Allen and Feldman, in r²SCAN+rVV10 without spin, by our plane-wave PAW DFT code. That relaxed the cell's atoms again at its volume, to 0.003 eV/Å, and found its force constants by perturbation theory, at 300 eV and Γ. They were interpolated to 4×4×4 wavevectors, with the long-ranged forces of the Born charges. A mode's diffusivity sums its couplings to the others by the heat flux, and we gave that sum's delta function a Gaussian's standard deviation of 0.46 meV, which is four spacings of the lower half of the modes. The modes have Bose–Einstein statistics, and the structure is frozen at every temperature. Anharmonicity, the long free paths of sound waves, any electrons' heat and a film's interfaces are left out.", "known_error": "It usually reads low, and it failed its check on changes. For about 35 chalcogenide glasses and films at room temperature, it gave a median of about 0.75 of the measured value, and 0.6 to 1.15 for eight in ten. Most bulk selenides read about 0.7, as did Ge₂Sb₂Te₅, the best-measured film, while one laboratory's films and two Te-rich glasses mostly read high. It followed the changes among bulk Ge–Ga–Se glasses, but among like tellurides it did worse than assuming none. Other temperatures are unchecked, and many such glasses soften or crystallise below 600 K.", "at_300_k_w_per_m_k": 0.171, "along_x_y_and_z_at_300_k_w_per_m_k": [0.176, 0.155, 0.181], "by_temperature_w_per_m_k": {"100 K": 0.148, "150 K": 0.161, "200 K": 0.166, "250 K": 0.169, "300 K": 0.171, "400 K": 0.173, "500 K": 0.173, "600 K": 0.174}}, "dielectric_response": {"method": "Perturbation theory in r²SCAN+rVV10 by our DFT code, on one shifted k-point, with the ions' part from the harmonic modes at Γ. One soft mode can dominate that part in a cell.", "known_error": "These weren't checked against measurements, and defect levels in a quenched cell's gap can inflate them. In 99 chalcogenide cells the electronic constant was a median 6% above that of a method in VASP, and the static one 9%.", "electronic_dielectric_constant": 8.15, "static_dielectric_constant": 17.0, "mean_born_charges_e": {"Ge": 2.31, "S": -1.97, "Sb": 2.91, "Se": -1.58}}, "run_times": ["r²SCAN+rVV10 relaxation, perturbation theory with a field and Allen–Feldman sums in our DFT code (100 atoms): 801 s on 16 vCPUs (AMD EPYC)."]}